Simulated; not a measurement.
{"reaction": "CdMe2 + NH3 → CdMe(NH2) + CH4", "what": "Exchange of Me in dimethylcadmium with NH3, in the gas", "ligands": {"Me": "methyl", "NH2": "amido"}, "about": "Each species is calculated as one uncharged molecule in vacuum, in its lowest form found, whatever its form in a real solid, liquid or vapour. Molecules are chosen to fill series, and some have never been made.", "series": ["Exchange of Me in MMe2 with NH3, in the gas", "Exchange of Me in CdMe2 with a co-reactant, in the gas"], "method": {"program": "The DFT code, in Gaussian basis sets, with all electrons and scalar relativity (X2C).", "structures": "Shapes, conformers and spins were searched with the learned potential OrbMol-v2. The lowest few of each spin were then relaxed in PBE0-D3(BJ), which also gave the harmonic vibrations. That used x2c-TZVPPall on C and H, and the energies' basis on other atoms.", "energies": "Single points on those structures, each with a search for lower electronic states, in x2c-TZVPPall (quadruple zeta from K on) with added diffuse functions, and with no counterpoise correction. Open shells are unrestricted, and so is a singlet where that lowers it. Each species has the spin that is lowest in ωB97M-V, which is the main method. ωB97M(2) is a double hybrid.", "CCSD(T)": "On restricted Hartree–Fock orbitals, in x2c-TZVPPall, plus MP2's change on going to x2c-QZVPPall with added diffuse functions. Hf to Hg instead have cc-pwCVTZ-PP and cc-pwCVQZ-PP, with core potentials. The valence is correlated, with any shells just under it, and the rest is frozen. It isn't extrapolated to a complete basis.", "thermal_terms": "An ideal gas at 1 bar, of rigid rotors with PBE0-D3(BJ)'s unscaled harmonic vibrations. The entropy of modes under about 100 cm⁻¹ is damped by Grimme's formula. Only one conformer counts, so entropies and free energies of floppy molecules are rough. All the methods share these terms, and the spin–orbit shift.", "charges_and_bond_orders": "Intrinsic charges and spin populations come from the DFT code's own form of intrinsic atomic orbitals, and bond orders are Wiberg–Mayer indices in similar orbitals.", "spin_orbit_coupling": "Its shift is that of self-consistent two-component PBE0, in a triple-zeta basis with spin–orbit core potentials on heavy atoms. A light degenerate radical has its first-order lowering instead, and a free F, Cl or Br atom has its hydride's shift plus that lowering (an atom's from the DFT code's built-in PBE atom)."}, "check_against_measurements": "This reaction counts as unchecked, as the check had too few cases like it. On 30 measured exchange enthalpies (nearly all the mean, per ligand, of replacing all of a centre's halides, methyls or hydrides with HF or water), ωB97M-V is off by a mean of 5 kJ/mol (11%), and passes the marks that were set beforehand.", "check_of_the_search": "Of 139 random reactions that were searched again, with 2.5 times the effort and other random starts, 0 of 263 species and 2 of 32 saddles came out over 4 kJ/mol lower. The largest fall in a barrier was 41 kJ/mol (13%). The reaction enthalpies moved by a mean of 0.1 kJ/mol (0.04%). That leaves out 1 whose repeat hadn't ended.", "doubts": ["Some of these results are doubtful; see the notes after them."], "products_less_reactants": {"enthalpy_at_298_K_kJ_per_mol": {"ωB97M-V": -19.3, "PBE0-D3(BJ)": -17.7, "r²SCAN-D4": -23.5, "ωB97M(2)": -21.4, "CCSD(T)": -20.0}, "agreement": "The 5 values agree on its sign. They span 6 kJ/mol, or 30% of ωB97M-V's.", "its_parts_kJ_per_mol": {"ωB97M-V electronic energy": -18.6, "spin–orbit shift": 0.1, "PBE0-D3(BJ) zero-point energy": -0.8, "heating to 298 K": 0.0}, "PBE0-D3(BJ)_entropy_at_298_K_J_per_mol_K": 13, "ωB97M-V_Gibbs_energy_at_1_bar_kJ_per_mol": {"298 K": -23, "500 K": -26, "700 K": -28}, "D3(BJ)_dispersion's_part_of_PBE0's_value_kJ_per_mol": 0.6}, "barrier": {"path": "One step, in the reactant's spin, in which one molecule of the co-reactant binds to the centre, and passes a hydrogen to the leaving ligand's donor atom. No other mechanism was searched, and one may be faster. Any complex of the two reactants isn't calculated here. Where a Lewis acid meets a base such as NH3 or H2O, the barrier from their complex can be higher by 100 kJ/mol or more.", "search": "It's the lowest found in 16 tries with the learned potential OrbMol-v2, refined in PBE0-D3(BJ). Only the potential's own saddle, which lies close by, was followed downhill to both sides.", "check_against_measurements": "This kind of step is unchecked, as the check had no such case. A check on 9 measured activation energies (of β-hydride elimination from alkyls of B, Al and Ga, and of the decay of SiH4, Si2H6 and GeH4) missed its marks, as only 5 gave a saddle in PBE0. With ωB97M-V added for such saddles, 9 of the same cases give one, and ωB97M-V is off by a mean of 10 kJ/mol (6.3%), and most on Si2H6, whose saddle lies under its products. Its changes between like molecules are 83% off, and too few are clear for a verdict.", "from_the_separate_reactants_to_the_saddle_without_tunnelling": {"enthalpy_at_298_K_kJ_per_mol": {"ωB97M-V": 121.5, "PBE0-D3(BJ)": 112.5, "r²SCAN-D4": 105.7, "ωB97M(2)": 125.7, "CCSD(T)": 127.6}, "agreement": "The 5 values agree on its sign. They span 22 kJ/mol, or 18% of ωB97M-V's.", "its_parts_kJ_per_mol": {"ωB97M-V electronic energy": 133.1, "spin–orbit shift": 0.2, "PBE0-D3(BJ) zero-point energy": -8.9, "heating to 298 K": -2.9}, "PBE0-D3(BJ)_entropy_at_298_K_J_per_mol_K": -118, "ωB97M-V_Gibbs_energy_at_1_bar_kJ_per_mol": {"298 K": 157, "500 K": 182, "700 K": 207}, "D3(BJ)_dispersion's_part_of_PBE0's_value_kJ_per_mol": -7.1}, "saddle_in_PBE0-D3(BJ)": {"imaginary_wavenumber_cm⁻¹": 1523, "breaking": [{"bond": "N–H", "length_Å": 1.282, "order": 0.46}, {"bond": "Cd–C", "length_Å": 2.53, "order": 0.11}], "forming": [{"bond": "C–H", "length_Å": 1.459, "order": 0.45}, {"bond": "Cd–N", "length_Å": 2.197, "order": 0.29}], "moving_hydrogen's_intrinsic_charge_e": 0.23, "centre's_intrinsic_charge_e": 1.24, "atoms_Å": "Cd 0.000 0.000 0.000; C -1.633 0.467 -1.266; H -2.553 0.536 -0.684; H -1.462 1.424 -1.759; H -1.750 -0.306 -2.025; C 1.689 -1.883 -0.070; H 1.106 -2.107 -0.976; H 1.612 -2.778 0.555; H 2.726 -1.793 -0.408; N 1.411 0.183 1.674; H 1.678 -0.838 0.947; H 2.084 0.940 1.693; H 1.099 0.021 2.624"}}, "rates": {"method": "Transition-state theory for this one path, with no tunnelling or recrossing, for a free precursor molecule in 100 Pa of the co-reactant. It's capped where the step or its reverse would outrun the collisions of hard spheres 5 Å across. Where the two bind by over about 90 kJ/mol, most of the precursor can be held as their complex, and reacts more slowly than this. It's the forward rate alone, in the high-pressure limit, so a small molecule at a reactor's pressure can be far slower, and a surface far faster. The rates aren't checked against measurements, and an error of 10 kJ/mol changes one 8-fold at 300 °C. The methods share their entropies, whose error can be tenfold too, and isn't in the spread.", "200 °C": {"log10_of_the_rate_per_s": {"ωB97M-V": -9.7, "PBE0-D3(BJ)": -8.7, "r²SCAN-D4": -8.0, "ωB97M(2)": -10.2, "CCSD(T)": -10.4}, "spread_across_methods_in_powers_of_ten": 2.4, "in_ωB97M-V": {"set_by": "the saddle", "ΔH_kJ_per_mol": 123, "log10_of_the_prefactor_of_exp(−ΔH/RT)_per_s": 3.8}}, "300 °C": {"log10_of_the_rate_per_s": {"ωB97M-V": -7.3, "PBE0-D3(BJ)": -6.5, "r²SCAN-D4": -5.9, "ωB97M(2)": -7.7, "CCSD(T)": -7.9}, "spread_across_methods_in_powers_of_ten": 2.0, "in_ωB97M-V": {"set_by": "the saddle", "ΔH_kJ_per_mol": 124, "log10_of_the_prefactor_of_exp(−ΔH/RT)_per_s": 4.0}}, "400 °C": {"log10_of_the_rate_per_s": {"ωB97M-V": -5.6, "PBE0-D3(BJ)": -4.9, "r²SCAN-D4": -4.4, "ωB97M(2)": -6.0, "CCSD(T)": -6.1}, "spread_across_methods_in_powers_of_ten": 1.7, "in_ωB97M-V": {"set_by": "the saddle", "ΔH_kJ_per_mol": 125, "log10_of_the_prefactor_of_exp(−ΔH/RT)_per_s": 4.1}}}, "species": [{"species": "CdMe2", "name": "dimethylcadmium", "formula": "C2H6Cd", "spin": "singlet", "starts_relaxed": {"by the learned potential": 16, "by DFT, until clearly higher": 1}, "in_PBE0-D3(BJ)": {"bonds_to_the_centre": [{"ligand": "Me", "count": 2, "distances_Å": {"Cd–C": 2.111}, "bond_order": 0.56, "relaxed_force_constant_N_per_m": 196, "ligand's_intrinsic_charge_e": -0.55}], "angles_degrees": {"C–Cd–C": [180]}, "centre's_charge_e": {"intrinsic": 1.11, "Bader": 0.73}, "dipole_moment_D": 0.0, "highest_filled_level_eV": -6.87, "orbital_gap_eV": 6.48, "zero_point_energy_kJ_per_mol": 184.3, "entropy_at_298_K_J_per_mol_K": 306, "strongest_harmonic_infrared_bands_[cm⁻¹,km/mol]": [[128, 4], [541, 49], [713, 106], [3047, 47], [3135, 46]], "atoms_Å": "Cd 0.000 0.000 0.000; C -1.629 1.262 -0.460; H -2.338 1.299 0.369; H -1.282 2.278 -0.658; H -2.157 0.904 -1.346; C 1.631 -1.258 0.461; H 1.700 -2.081 -0.254; H 1.519 -1.683 1.460; H 2.569 -0.701 0.431"}}, {"species": "NH3", "name": "ammonia", "formula": "H3N", "smiles": "N", "spin": "singlet"}, {"species": "CdMe(NH2)", "name": "amido(methyl)cadmium", "formula": "CH5CdN", "spin": "singlet", "starts_relaxed": {"by the learned potential": 24, "by DFT, until clearly higher": 3}, "in_PBE0-D3(BJ)": {"bonds_to_the_centre": [{"ligand": "Me", "count": 1, "distances_Å": {"Cd–C": 2.094}, "bond_order": 0.64, "relaxed_force_constant_N_per_m": 205, "ligand's_intrinsic_charge_e": -0.51}, {"ligand": "NH2", "count": 1, "distances_Å": {"Cd–N": 2.018}, "bond_order": 0.51, "relaxed_force_constant_N_per_m": 236, "ligand's_intrinsic_charge_e": -0.67}], "angles_degrees": {"C–Cd–N": [175]}, "centre's_charge_e": {"intrinsic": 1.18, "Bader": 0.84}, "dipole_moment_D": 1.19, "highest_filled_level_eV": -6.53, "orbital_gap_eV": 5.91, "zero_point_energy_kJ_per_mol": 156.6, "entropy_at_298_K_J_per_mol_K": 325, "strongest_harmonic_infrared_bands_[cm⁻¹,km/mol]": [[472, 66], [521, 48], [595, 55], [707, 31], [761, 35]], "atoms_Å": "Cd 0.000 0.000 0.000; C 0.570 -0.009 -2.015; H -0.300 -0.167 -2.653; H 1.287 -0.808 -2.206; H 1.029 0.943 -2.286; N -0.543 0.167 1.936; H -1.458 -0.208 2.151; H 0.100 -0.258 2.592"}}, {"species": "CH4", "name": "methane", "formula": "CH4", "smiles": "C", "spin": "singlet"}], "notes_on_the_results": {"doubts": ["In PBE0-D3(BJ), the saddle keeps 1 stray imaginary mode, of up to 49i cm⁻¹, which pushing the atoms that way didn't remove."]}, "run_times": ["search over shapes, conformers and spins, with the learned potential OrbMol-v2, 4 runs (4 to 9 atoms): 11 to 24 s each on 4 vCPUs (AMD EPYC, Intel Xeon).", "PBE0-D3(BJ) relaxations and vibrations, in the DFT code, 4 runs (4 to 9 atoms): 7 to 153 s each on 4 vCPUs (AMD EPYC).", "single points in four functionals, with PBE0's charges and bond orders, in the DFT code, 5 runs (4 to 13 atoms): 14 to 88 s each on 4 vCPUs (AMD EPYC).", "PBE0 single points without and with spin–orbit coupling, in the DFT code, 5 runs (4 to 13 atoms): 3 to 10 s each on 4 vCPUs (AMD EPYC).", "CCSD(T) in a triple-zeta basis, and MP2 in a quadruple-zeta one, in the DFT code, 2 runs (8 to 9 atoms): 17 to 26 s each on 8 vCPUs (AMD EPYC).", "CCSD(T) in a triple-zeta basis, and MP2 in a quadruple-zeta one, in the DFT code, 2 runs (4 to 5 atoms): 3 to 5 s each on 4 vCPUs (AMD EPYC).", "search for the saddle point, with the learned potential OrbMol-v2 (13 atoms): 212 s on 4 vCPUs (AMD EPYC).", "PBE0-D3(BJ) saddle search and vibrations, in the DFT code (13 atoms): 126 s on 4 vCPUs (AMD EPYC).", "CCSD(T) in a triple-zeta basis, and MP2 in a quadruple-zeta one, in the DFT code (13 atoms): 66 s on 16 vCPUs (AMD EPYC)."]}